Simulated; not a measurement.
{"formula": "Ho3CuSiS7", "space_group": "P6_3", "property": "lattice thermal conductivity", "of": {"temperature_K": 300}, "method": {"name": "the phonons' Boltzmann equation with three-phonon, four-phonon and isotope scattering, and wave-like tunnelling between branches, on forces from r²SCAN", "program": "Our DFT code, phono3py 4.13 and FourPhonon 1.3, with our own scripts for the force constants", "known_error": "In our test of r²SCAN near 300 K on 44 crystals that are bonded in three dimensions, it lay typically 13% above single crystals' measured values and 50% above polycrystals', and one in ten was off by a factor of 2."}, "notes": ["The crystal is taken as perfectly ordered, and any mixing of its elements on one kind of site, as in a solid solution, would usually lower the conductivity, and greatly if their masses differ widely.", "The conductivity is a mean over directions, for the perfect lattice as it is at 0 K, whether or not that survives to this temperature.", "The force constants were fitted to the forces in 58 randomly displaced supercells, with Born charges found by perturbation theory in our DFT code with r²SCAN.", "The strongest bonds set the cubic forces' share, which says little of a loosely held atom.", "The carriers' medians are weighted by the heat that each mode carries, and that of the free path needn't be the product of the other two. These medians follow whichever modes still carry the heat, so more scattering can raise them.", "Branches are counted from the lowest at each wavevector.", "The phonons' mesh has 275 wavevectors, and a listed mode's share of the heat is that of all its equivalent wavevectors together. The modes nearest Γ also stand for the longer waves that the mesh misses, so their shares, and those of the lowest frequencies, depend on the mesh.", "Tunnelling between branches is in the conductivity, and is left out of the shares of the heat and of the medians.", "The 4f levels of Ho, which scatter phonons and hold heat in a real crystal, are left out.", "An element's sites are numbered in the order in which the structure lists them.", "Wavevectors q are in the reciprocal axes of the conventional cell.", "Our tests of these vibrations against measurement had no crystal with a partly filled 4f shell in the core.", "The remaining notes are on the crystal's structure and ground state.", "Ho is calculated as trivalent, with its 4f electrons held in the core, so their moment and levels are left out. Its PAW file is pslibrary's, regenerated with an added f projector that was set by agreement with VASP.", "r²SCAN puts Cu's and Ag's filled d levels too high, so such a compound's gap is typically 0.6 to 1.1 eV too narrow, and can close."], "structure": {"cell": {"a": 9.817, "c": 5.685}, "sites": [["Ho", "6c", 0.1303, 0.3576, 0], ["Cu", "2a", 0, 0, 0.4515], ["Si", "2b", "1/3", "2/3", 0.5892], ["S", "2b", "1/3", "2/3", 0.2197], ["S", "6c", 0.0958, 0.2579, 0.4687], ["S", "6c", 0.1058, 0.5824, 0.7388]], "relaxed_in": "r²SCAN", "starting_structure": "a calculated one from the Materials Project"}, "values": {"conductivity_W_per_m_K": 2.0, "conductivity_by_axis_W_per_m_K": {"a": 1.9, "b": 1.9, "c": 2.3}, "isotopically_pure_conductivity_W_per_m_K": 2.0, "conductivity_in_100_nm_grains_W_per_m_K": 1.4, "conductivity_by_axis_within_one_100_nm_grain_W_per_m_K": {"a": 1.2, "b": 1.2, "c": 1.7}, "frequency_below_which_heat_is_carried_in_100_nm_grains_cm-1": {"50%": 44, "90%": 119}, "percent_of_heat_by_the_lowest_three_branches_in_100_nm_grains": 67, "lattice_thermal_diffusivity_mm2_per_s": 1.1, "isochoric_heat_capacity_MJ_per_m3_K": 1.87, "heat_carriers": {"median_free_path_nm": 56, "median_speed_km_per_s": 2.4, "median_lifetime_ps": 15, "percent_of_heat_capacity_that_carries_half_the_heat": 0.35}, "frequency_below_which_heat_is_carried_cm-1": {"50%": 38, "90%": 89}, "percent_of_heat_by_frequency_cm-1": {"0 to 20": 4, "20 to 40": 50, "40 to 60": 25, "60 to 80": 9, "80 to 100": 3, "100 to 120": 2, "120 to 140": 1, "140 to 160": 1, "over 160": 5}, "percent_of_heat_by_branch": {"1": 24, "2": 29, "3": 26, "4": 4, "5": 2, "6": 2, "7 to 72": 15}, "modes_that_carry_the_most_heat": [{"branch": 3, "at": "q = (1/5, 0, 0)", "equivalent_wavevectors": 6, "frequency_cm-1": 38, "speed_km_per_s": 4.4, "lifetime_ps": 22, "percent_of_heat": 9.0}, {"branch": 3, "at": "q = (1/5, 0, 1/11)", "equivalent_wavevectors": 12, "frequency_cm-1": 45, "speed_km_per_s": 4.2, "lifetime_ps": 15, "percent_of_heat": 8.8}, {"branch": 2, "at": "q = (1/5, 0, 0)", "equivalent_wavevectors": 6, "frequency_cm-1": 22, "speed_km_per_s": 2.6, "lifetime_ps": 42, "percent_of_heat": 6.3}, {"branch": 2, "at": "q = (1/5, 0, 1/11)", "equivalent_wavevectors": 12, "frequency_cm-1": 26, "speed_km_per_s": 2.6, "lifetime_ps": 28, "percent_of_heat": 6.3}, {"branch": 1, "at": "q = (1/5, 0, 0)", "equivalent_wavevectors": 6, "frequency_cm-1": 21, "speed_km_per_s": 2.7, "lifetime_ps": 36, "percent_of_heat": 5.4}, {"branch": 1, "at": "q = (1/5, 0, 1/11)", "equivalent_wavevectors": 12, "frequency_cm-1": 22, "speed_km_per_s": 2.2, "lifetime_ps": 29, "percent_of_heat": 5.0}, {"branch": 3, "at": "q = (0, 0, 1/11)", "equivalent_wavevectors": 2, "frequency_cm-1": 23, "speed_km_per_s": 4.1, "lifetime_ps": 59, "percent_of_heat": 4.6}, {"branch": 2, "at": "q = (0, 0, 1/11)", "equivalent_wavevectors": 2, "frequency_cm-1": 15, "speed_km_per_s": 2.6, "lifetime_ps": 74, "percent_of_heat": 2.4}], "heat_capacity_weighted_anharmonic_linewidth_percent_of_frequency": 1.9, "cubic_forces_at_classical_thermal_displacements_percent_of_harmonic": 16, "four_phonon_percent_of_heat_carrying_phonons_scattering": 8, "tunnelling_percent_of_conductivity": 10}, "ground_state": {"method": "r²SCAN", "program": "our DFT code", "energy_above_hull_meV_per_atom": 0, "magnetic_order_without_4f_moments": "none"}, "notes_on_the_results": {"notes": ["The conductivity would be 9% higher without four-phonon scattering, and unchanged in the relaxation-time approximation.", "Our own correction for the longest sound waves, which phono3py's mesh samples poorly, gives 17% of the conductivity.", "The grains' walls are taken to scatter every phonon. The conductivity in grains includes 0.20 W/(m K) of tunnelling, which was calculated again with the walls' scattering added to the modes' widths. The values by axis within one grain include tunnelling.", "Tunnelling isn't calculated again for the mean values without four-phonon scattering and with one isotope of each element, but is held at 0.20 W/(m K).", "By the fitted force constants, the lowest optical mode at Γ is 48 cm⁻¹, moving the atoms mostly perpendicular to c, with 82% of its kinetic energy on Ho and 13% on S; and the lowest mode of the waves that double the cell, at M, is 44 cm⁻¹, with 63% of its kinetic energy on Ho, 21% on S (15% on S2) and 15% on Cu. A mode can be low because its atoms are heavy, so these shares needn't show which atom is held most loosely.", "A separate calculation of its harmonic spectrum, by frozen waves, found no imaginary mode at its own wavevectors."]}, "run_times": {"this_property": ["Drawing of randomly displaced supercells: 2 s on 4 vCPUs (AMD EPYC).", "Our DFT code, r²SCAN single point, 62 runs: from 8 s (72 atoms, 3 k-points) to 71 s (120 atoms, 9 k-points) on 16 vCPUs (AMD EPYC), summing to 31 min.", "Our DFT code, r²SCAN DFPT permittivity and Born charges with their ground state (24 atoms, 45 k-points, 288-point k-mesh for the field's response in a reduced basis): 6.9 min on 16 vCPUs (AMD EPYC).", "phono3py and FourPhonon, phonon Boltzmann transport with three-phonon scattering and randomly sampled four-phonon processes, after a fit of force constants to given forces (24 atoms, 275 three-phonon q-points): 4.6 min on 16 vCPUs (AMD EPYC).", "Together these used 11 vCPU-hours."]}}